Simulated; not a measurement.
{"formula": "BaSrPdIn", "space_group": "R3m", "property": "one free layer's structure and bands, and the energy to peel it off the crystal", "method": {"name": "r²SCAN+rVV10", "program": "dft", "known_error": "Layers with moments or a Hubbard U are all but untested against measurement, and in our tests of r²SCAN+rVV10 on others its exfoliation energies lay within the wide scatter of measurements for three crystals and 35% under the one measurement for a fourth, and of gapless layers only graphene has been compared, whose work function it put 0.3 eV too low."}, "notes": ["The layer is polar, so its work functions are for its lower face and then its upper one, by the heights in its structure.", "The layer's values leave out spin–orbit coupling.", "The free layer keeps the order of spins that it has within the crystal, and no other was tried.", "r²SCAN can give a metal moments that the real one lacks, so the layer's may be false, and so may the bands that it has with them.", "The layer was relaxed with about 14 Å of vacuum between its images, keeping its symmetry, and wasn't tested for distortions or unstable vibrations. Its cell is converged to about 0.3% by its stress, with any steps made between relaxations in fixed cells.", "The space group and the ground state are the bulk crystal's, as are the sizes of the errors in the later notes, though their warnings about the method hold for the layer too.", "The remaining notes are on the crystal's structure and ground state.", "r²SCAN+rVV10 can give a metal moments that are too large, or that the real one lacks, and can choose the wrong order."], "caution": "Some of these results are doubtful; see the notes after them.", "structure": {"free_layer": {"layer_group_in_its_standard_setting": "p3m1", "cell": {"a": 4.739, "b": 4.739, "gamma": 120.0}, "columns": ["element", "x", "y", "height_Å"], "atoms": [["Ba", 0.0, 0.0, -2.008], ["Sr", 0.0, 0.0, 2.008], ["Pd", 0.3333, 0.6667, 0.137], ["In", 0.6667, 0.3333, 0.109]], "relaxed_in": "r²SCAN+rVV10"}, "bulk_crystal": {"cell": {"a": 4.707, "c": 24.233}, "sites": [["Ba", "3a", 0, 0, 0], ["Sr", "3a", 0, 0, 0.1722], ["Pd", "3a", 0, 0, 0.4225], ["In", "3a", 0, 0, 0.758]], "relaxed_in": "r²SCAN+rVV10", "starting_structure": "a calculated one from the Alexandria database"}}, "values": {"exfoliation_energy_meV_per_Å2": 31.1, "exfoliation_energy_meV_per_atom": 149, "exfoliation_energy_from_a_better_stacking_meV_per_Å2": 31.6, "layer_band_gap_eV": 0.0, "layer_states_at_fermi_level_per_eV_per_atom": 0.78, "layer_work_function_eV": [2.68, 2.65], "layer_step_in_vacuum_level_eV": 0.03, "layer_magnetic_order": "ferromagnetic", "layer_net_moment_μB_per_formula_unit": 0.44, "layer_thickness_between_outermost_nuclei_Å": 4.02, "layer_strain_when_freed_percent": 0.7, "layer_spacing_in_the_crystal_Å": 8.08, "shortest_contact_between_layers_Å": 4.76}, "ground_state": {"method": "r²SCAN+rVV10", "program": "dft", "energy_above_hull_meV_per_atom": 113, "magnetic_order": "ferromagnetic", "kind_of_order_is_decided_in_this_method": false}, "notes_on_the_results": {"notes": ["Those differ slightly, which adds to the error of any difference between the runs, and can by itself fail a check.", "By an estimate from runs of rigid layers, the crystal would gain 0.5 meV/Å² by sliding its layers to another stacking.", "The shortest contact between the crystal's layers is Ba–Sr, which may be partly a chemical bond, unlike those in the van der Waals crystals of our tests.", "The remaining notes are on the crystal's structure and ground state.", "The magnetic order is undecided, since no order with opposed spins was tried."]}, "run_times": {"this_property": ["r²SCAN+rVV10 single point, 7 runs (4 atoms, 1,296 k-points, spin-polarised): 59 s to 2.3 min each on 16 vCPUs (AMD EPYC), summing to 12 min.", "r²SCAN+rVV10 single point, 2 runs (4 atoms, 144 k-points, spin-polarised, cell with vacuum): 86 s to 1.9 min each on 4 vCPUs (AMD EPYC).", "r²SCAN+rVV10 relaxation in a fixed cell, 3 runs (4 atoms, 144 k-points, spin-polarised, cell with vacuum): from 54 s (3 steps) to 92 s (4 steps) on 16 vCPUs (AMD EPYC), summing to 3.4 min.", "r²SCAN+rVV10 single point with band energies (4 atoms, 144 k-points, bands at 95 k-points, spin-polarised, cell with vacuum): 43 s on 16 vCPUs (AMD EPYC).", "Together these used 4.5 vCPU-hours."]}}